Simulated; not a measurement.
{"subject": "A step of wet etching: the Si–O bond of Si(OH)₂F–OSi(OH)₃, attacked in water by H₃O⁺ (hydrolysis), with 4 further water molecules", "context": "The cluster is a free molecule that stands for one site of SiO₂, with no lattice to hold it. The etchant is met in acid baths. Clusters and etchants are crossed systematically, so this needn't be a workable etch, and one step's rate isn't a film's etch rate.", "cluster_smiles": "O[Si](O)(O)[O:2][Si:1](O)(O)F", "etchant_smiles": "[OH3+:3]", "numbered_atoms": "1 is the centre, 2 leaves it, and 3 or an atom like it attacks. Protons on N, O, S and halogens are free to move, so the names are of the starting forms.", "total_charge": 1, "method": {"search": "A learned potential (OrbMol-v2), with a correction for the solvent that we fitted to DFT, searched at random for the complexes, intermediates and saddles, with protons passing directly or by way of the other molecules. It kept only paths on which the named etchant breaks the named bond, though a water may bind the centre too, and which leave the cluster's other bonds whole. So an attack by another of the molecules, on another bond or on a capping group may be faster. Most of that search ran on a quicker network that we taught to copy the potential, which then refined the lowest. All structures are closed shells, so no path by way of radicals, or of the solid's own electrons and holes, was searched.", "structures_and_vibrations": "B3LYP-D4 in PySCF, in a C-PCM continuum of water with SMD's radii (but at least 2 Å for metals), then converged the lowest candidates, followed each saddle downhill to both its ends by relaxations in short steps, and gave the vibrations, by differences of its forces. Its basis is def2-SVP on H to F, and def2-TZVP on heavier atoms without the main groups' f functions, with diffuse functions on N, chalcogens and halogens. Every structure, vibration and energy here is from DFT or beyond. ", "energies": "Final energies are single points by PySCF, in the def2-TZVPD basis with density fitting, in SMD's continuum of water at 25 °C, with SMD18's radii for Br and I and at least 2 Å for each metal. Elements past Kr have def2's scalar-relativistic core potentials, and there is no other relativity, no spin–orbit coupling and no counterpoise correction. The second continuum is C-PCM, with 1.2 times the van der Waals radii (1.32 Å for H, and at least 2.4 Å for metals) and no surface tensions. The values in a vacuum are on the same structures. There most ions with two or more negative charges don't bind their last electrons, which only the basis holds in. CCSD(T) is a composite estimate of its basis limit in a vacuum, with ωB97M-V's solvation energy added: Hartree–Fock in quadruple zeta, MP2's correlation extrapolated from triple and quadruple zeta (both by PySCF), and Psi4's DLPNO-CCSD(T) less its local MP2 in triple zeta, with its normal cut-offs, but for a tight one on pairs and looser ones on triples. The bases are jun-cc-pV(n+d)Z for H, B to F and Al to Cl, cc-pwCVnZ for the d block, and aug-cc-pwCVnZ less its highest diffuse shell for the heavier p block, with core potentials from Cu on. The d block's outer cores and the heavier p block's d shells are correlated, and other cores are frozen. On 14 small reactions of ours, the local approximation was 0.014 eV (0.6% of their mean size) from canonical CCSD(T) on average, and at most 0.04 eV (3%), and bound every complex a little too weakly.", "charges_and_bond_orders": "Charges, Wiberg's bond orders (both in intrinsic atomic orbitals) and frontier levels are ωB97M-V's in SMD. Atoms are numbered by their lines in that point's own structure, and angles are in degrees.", "free_energies": "A free energy adds to each method's energy the zero-point and thermal terms of a rigid rotor and harmonic oscillator, with Grimme's free-rotor entropy for soft modes, at 1 mol/L. Each state is the lowest arrangement that was found for it, with no symmetry number or entropy of conformers, so values are for one bond. Changes of conformer and of hydrogen bonds, the moves of protons away from an intermediate's centre or within the reactants' and products' complexes, and a metal's uptake of water are all taken to be fast.", "barriers_and_rates": "The barrier is the largest rise in free energy along the path, from the separate reactants, their complex, or any intermediate that is reached before that rise's top. B3LYP-D4, with estimated thermal terms, judges which minima off the path are so reached. But where such a minimum seemed deep enough to raise the barrier, and its way in lay within about 30 kJ/mol of that top, ωB97M-V at 25 °C settles it for all methods. Every method's barrier is along the path that is lowest by ωB97M-V, which needn't be its own lowest. Rates are Eyring's, with no tunnelling or recrossing. The continuum is that of pure water at 25 °C at every temperature, which is a rough stand-in for a hot or concentrated bath, and its own entropy is counted in the energy. Bringing molecules together costs a gas's entropy here, so a barrier from the separate reactants probably grows too fast with temperature, by roughly 15 kJ/mol in 100 K, and these rates give no reliable activation energy."}, "known_errors": "These calculations missed their check against measurements, in every method. On 31 measured rates of molecules in water, ωB97M-V's barriers are 13 kJ/mol (17%) off on average, which is over a hundredfold in rate. It orders 49 of 53 clearly different pairs of molecules' rates rightly, but its differences are about as far off as the measured ones are large. Against 19 etch rates of Si, Ge and their compounds, each taken as one site's barrier, it's 27 kJ/mol (30%) off, and orders only 16 of 21 clear pairs rightly, so it doesn't predict selectivities. Its 22 activation energies are 30 kJ/mol (51%) too low on average. No molecule tested an oxidation, fluoride's attack on Si, or any bond of Si or Ge but Si–O, and nothing tested HfO₂, ZrO₂, a low-k film or any III–V compound but AlN. For Si–O bonds, ωB97M-V's barriers are 13 kJ/mol (19%) too high on average for four methylsiloxanes with H₃O⁺ and OH⁻, but 30 (30%) too low against six etch rates of silica. H₃O⁺ has to stay beside the bond, and one of its own few waters attacks, so its barrier is probably higher than in a bath. Water's own path also runs in such a bath, so a barrier above water's doesn't mean that this etchant slows the step. In our own tests, three new searches in place of the one, with an earlier and less thorough way of following them up, moved 102 barriers by 4 kJ/mol (6%) on average, 13 of them by over 10, and by at most 26. Converging and vibrating the structures again in a triple-zeta basis on every atom moved 21 smaller cases' barriers by 1.2 kJ/mol (1.4%) on average, and by at most 4. The forces leave out the grid's response. Adding it, on a finer grid, moved 34 structures' free energies by 0.3 kJ/mol on average (0.4% of a typical barrier), and by at most 3.", "separate_reactants": {"about": "The zero of every level is the cluster alone at 1 mol/L, and the etchant together with its waters at 1 mol/L, each in the continuum.", "cluster": {"centre": "Si6", "centre's_charge": 2.04, "centre's_neighbours": [{"atoms": "Si6–O5", "group": "O(Si), which leaves", "length_ang": 1.609, "bond_order": 0.73, "charge": -1.03, "hydrogen_bonds_accepted": 0}, {"atoms": "Si6–O7", "group": "OH", "length_ang": 1.621, "bond_order": 0.78, "charge": -0.91, "hydrogen_bonds_accepted": 0, "angle_from_the_leaving_atom": 114}, {"atoms": "Si6–O8", "group": "OH", "length_ang": 1.618, "bond_order": 0.78, "charge": -0.91, "hydrogen_bonds_accepted": 0, "angle_from_the_leaving_atom": 109}, {"atoms": "Si6–F9", "group": "F", "length_ang": 1.608, "bond_order": 0.63, "charge": -0.58, "hydrogen_bonds_accepted": 0, "angle_from_the_leaving_atom": 106}], "highest_filled_eV": -11.588, "lowest_empty_eV": 0.46, "imaginary_modes_counted_as_real_per_cm": ["20i"]}, "etchant_with_its_waters": {"molecules": "H₃O⁺ + 4 H₂O", "highest_filled_eV": -11.973}}, "mechanism": "associative: the centre takes a new group, and the bond breaks afterwards", "lowest_path_found": [{"point": "the reactants' complex", "molecules": "Si₂H₅O₆F + H₃O⁺ + 4 H₂O", "free_energy_at_25_C_kJ_per_mol": {"ωB97M-V": 15.7, "PBE0-D3(BJ)": 6.4, "r²SCAN-D4": 7.3, "LC-ωPBE-D3(BJ)": 16.1, "ωB97M-V in C-PCM": 16.5}, "energy_without_thermal_terms_by_ωB97M-V_kJ_per_mol": -60.5, "centre": "Si6", "centre's_charge": 2.01, "centre's_neighbours": [{"atoms": "Si6–O5", "group": "O(Si), which leaves", "length_ang": 1.61, "bond_order": 0.73, "charge": -1.02, "hydrogen_bonds_accepted": 0}, {"atoms": "Si6–O7", "group": "OH", "length_ang": 1.625, "bond_order": 0.76, "charge": -0.91, "hydrogen_bonds_accepted": 1, "angle_from_the_leaving_atom": 108}, {"atoms": "Si6–O8", "group": "OH", "length_ang": 1.617, "bond_order": 0.8, "charge": -0.93, "hydrogen_bonds_accepted": 0, "angle_from_the_leaving_atom": 113}, {"atoms": "Si6–F9", "group": "F", "length_ang": 1.606, "bond_order": 0.63, "charge": -0.58, "hydrogen_bonds_accepted": 0, "angle_from_the_leaving_atom": 107}]}, {"point": "saddle 1", "what": "Between the two ends of its descents, Si6–O13 forms.", "unstable_mode_per_cm": "163i", "that_mode_mostly_changes": ["Si6–O13"], "free_energy_at_25_C_kJ_per_mol": {"ωB97M-V": 45.8, "PBE0-D3(BJ)": 45.8, "r²SCAN-D4": 42.3, "LC-ωPBE-D3(BJ)": 49.8, "ωB97M-V in C-PCM": 49.7}, "energy_without_thermal_terms_by_ωB97M-V_kJ_per_mol": -30.3, "centre": "Si6", "centre's_charge": 1.97, "centre's_neighbours": [{"atoms": "Si6–O5", "group": "O(Si), which leaves", "length_ang": 1.621, "bond_order": 0.71, "charge": -1.02, "hydrogen_bonds_accepted": 0}, {"atoms": "Si6–O7", "group": "OH", "length_ang": 1.629, "bond_order": 0.78, "charge": -0.9, "hydrogen_bonds_accepted": 0, "angle_from_the_leaving_atom": 119}, {"atoms": "Si6–O8", "group": "OH", "length_ang": 1.656, "bond_order": 0.7, "charge": -0.86, "hydrogen_bonds_accepted": 1, "angle_from_the_leaving_atom": 114}, {"atoms": "Si6–F9", "group": "F", "length_ang": 1.651, "bond_order": 0.56, "charge": -0.6, "hydrogen_bonds_accepted": 1, "angle_from_the_leaving_atom": 100}, {"atoms": "Si6–O13", "group": "OH₂", "length_ang": 2.281, "bond_order": 0.21, "charge": -0.73, "hydrogen_bonds_accepted": 0, "angle_from_the_leaving_atom": 81}]}, {"point": "intermediate 1", "what": "an adduct", "molecules": "Si₂H₇O₇F + H₃O⁺ + 3 H₂O", "free_energy_at_25_C_kJ_per_mol": {"ωB97M-V": 43.8, "r²SCAN-D4": 38.6, "LC-ωPBE-D3(BJ)": 43.6, "ωB97M-V in C-PCM": 48.3}, "centre": "Si6", "centre's_charge": 1.95, "centre's_neighbours": [{"atoms": "Si6–O5", "group": "O(Si), which leaves", "length_ang": 1.649, "bond_order": 0.66, "charge": -1.02, "hydrogen_bonds_accepted": 0}, {"atoms": "Si6–O7", "group": "OH", "length_ang": 1.65, "bond_order": 0.75, "charge": -0.91, "hydrogen_bonds_accepted": 0, "angle_from_the_leaving_atom": 121}, {"atoms": "Si6–O8", "group": "OH", "length_ang": 1.683, "bond_order": 0.66, "charge": -0.86, "hydrogen_bonds_accepted": 1, "angle_from_the_leaving_atom": 117}, {"atoms": "Si6–F9", "group": "F", "length_ang": 1.68, "bond_order": 0.53, "charge": -0.63, "hydrogen_bonds_accepted": 0, "angle_from_the_leaving_atom": 95}, {"atoms": "Si6–O13", "group": "OH₂", "length_ang": 1.925, "bond_order": 0.38, "charge": -0.72, "hydrogen_bonds_accepted": 0, "angle_from_the_leaving_atom": 86}], "imaginary_modes_counted_as_real_per_cm": ["126i"]}, {"point": "saddle 2", "what": "Between the two ends of its descents, H26 moves from O7 to O12.", "unstable_mode_per_cm": "169i", "that_mode_mostly_changes": ["O12–H26", "O7–H26"], "free_energy_at_25_C_kJ_per_mol": {"ωB97M-V": 53.4, "PBE0-D3(BJ)": 47.9, "r²SCAN-D4": 41.2, "LC-ωPBE-D3(BJ)": 50.4, "ωB97M-V in C-PCM": 53.7}, "energy_without_thermal_terms_by_ωB97M-V_kJ_per_mol": -22.9, "note": "By ωB97M-V, with the thermal terms, it lies under a neighbouring minimum, and so is no barrier from that side.", "centre": "Si6", "centre's_charge": 1.94, "centre's_neighbours": [{"atoms": "Si6–O5", "group": "O(Si), which leaves", "length_ang": 1.704, "bond_order": 0.57, "charge": -1.04, "hydrogen_bonds_accepted": 0}, {"atoms": "Si6–O7", "group": "OH₂", "length_ang": 1.746, "bond_order": 0.54, "charge": -0.74, "hydrogen_bonds_accepted": 0, "angle_from_the_leaving_atom": 88}, {"atoms": "Si6–O8", "group": "OH", "length_ang": 1.687, "bond_order": 0.66, "charge": -0.85, "hydrogen_bonds_accepted": 1, "angle_from_the_leaving_atom": 91}, {"atoms": "Si6–F9", "group": "F", "length_ang": 1.715, "bond_order": 0.51, "charge": -0.65, "hydrogen_bonds_accepted": 0, "angle_from_the_leaving_atom": 174}, {"atoms": "Si6–O14", "group": "OH", "length_ang": 1.668, "bond_order": 0.72, "charge": -0.9, "hydrogen_bonds_accepted": 0, "angle_from_the_leaving_atom": 92}], "other_changing_bonds": [{"atoms": "O7–H26", "length_ang": 1.144, "bond_order": 0.47}, {"atoms": "O12–H26", "length_ang": 1.277, "bond_order": 0.35}]}, {"point": "intermediate 2", "what": "an adduct", "molecules": "Si₂H₆O₇F⁻ + 2 H₃O⁺ + 2 H₂O", "free_energy_at_25_C_kJ_per_mol": {"ωB97M-V": 58.6, "PBE0-D3(BJ)": 53.0, "r²SCAN-D4": 48.3, "LC-ωPBE-D3(BJ)": 56.8, "ωB97M-V in C-PCM": 61.1}, "energy_without_thermal_terms_by_ωB97M-V_kJ_per_mol": -28.9, "centre": "Si6", "centre's_charge": 1.93, "centre's_neighbours": [{"atoms": "Si6–O5", "group": "O(Si), which leaves", "length_ang": 1.723, "bond_order": 0.55, "charge": -1.05, "hydrogen_bonds_accepted": 0}, {"atoms": "Si6–O7", "group": "OH", "length_ang": 1.696, "bond_order": 0.64, "charge": -0.85, "hydrogen_bonds_accepted": 1, "angle_from_the_leaving_atom": 89}, {"atoms": "Si6–O8", "group": "OH", "length_ang": 1.681, "bond_order": 0.69, "charge": -0.89, "hydrogen_bonds_accepted": 1, "angle_from_the_leaving_atom": 91}, {"atoms": "Si6–F9", "group": "F", "length_ang": 1.728, "bond_order": 0.49, "charge": -0.65, "hydrogen_bonds_accepted": 0, "angle_from_the_leaving_atom": 178}, {"atoms": "Si6–O13", "group": "OH", "length_ang": 1.702, "bond_order": 0.63, "charge": -0.84, "hydrogen_bonds_accepted": 1, "angle_from_the_leaving_atom": 90}]}, {"point": "saddle 3", "what": "Between the two ends of its descents, H22 moves from O10 to O5.", "unstable_mode_per_cm": "542i", "that_mode_mostly_changes": ["O10–H22", "O5–H22"], "free_energy_at_25_C_kJ_per_mol": {"ωB97M-V": 68.2, "PBE0-D3(BJ)": 62.9, "r²SCAN-D4": 56.3, "LC-ωPBE-D3(BJ)": 66.2, "ωB97M-V in C-PCM": 76.1}, "energy_without_thermal_terms_by_ωB97M-V_kJ_per_mol": -11.5, "centre": "Si6", "centre's_charge": 1.93, "centre's_neighbours": [{"atoms": "Si6–O5", "group": "OH(Si), which leaves", "length_ang": 1.877, "bond_order": 0.41, "charge": -0.93, "hydrogen_bonds_accepted": 0}, {"atoms": "Si6–O7", "group": "OH", "length_ang": 1.692, "bond_order": 0.65, "charge": -0.85, "hydrogen_bonds_accepted": 1, "angle_from_the_leaving_atom": 86}, {"atoms": "Si6–O8", "group": "OH", "length_ang": 1.666, "bond_order": 0.7, "charge": -0.9, "hydrogen_bonds_accepted": 0, "angle_from_the_leaving_atom": 87}, {"atoms": "Si6–F9", "group": "F", "length_ang": 1.691, "bond_order": 0.52, "charge": -0.64, "hydrogen_bonds_accepted": 0, "angle_from_the_leaving_atom": 178}, {"atoms": "Si6–O13", "group": "OH", "length_ang": 1.658, "bond_order": 0.73, "charge": -0.91, "hydrogen_bonds_accepted": 0, "angle_from_the_leaving_atom": 90}], "other_changing_bonds": [{"atoms": "O5–H22", "length_ang": 1.203, "bond_order": 0.41}, {"atoms": "O10–H22", "length_ang": 1.213, "bond_order": 0.41}]}, {"point": "intermediate 3", "what": "an adduct", "molecules": "Si₂H₇O₇F + H₃O⁺ + 3 H₂O", "free_energy_at_25_C_kJ_per_mol": {"ωB97M-V": 63.8, "PBE0-D3(BJ)": 62.9, "r²SCAN-D4": 58.8, "LC-ωPBE-D3(BJ)": 65.1, "ωB97M-V in C-PCM": 69.7}, "energy_without_thermal_terms_by_ωB97M-V_kJ_per_mol": -21.1, "centre": "Si6", "centre's_charge": 1.94, "centre's_neighbours": [{"atoms": "Si6–O5", "group": "OH(Si), which leaves", "length_ang": 1.936, "bond_order": 0.35, "charge": -0.84, "hydrogen_bonds_accepted": 0}, {"atoms": "Si6–O7", "group": "OH", "length_ang": 1.676, "bond_order": 0.67, "charge": -0.86, "hydrogen_bonds_accepted": 1, "angle_from_the_leaving_atom": 85}, {"atoms": "Si6–O8", "group": "OH", "length_ang": 1.66, "bond_order": 0.7, "charge": -0.89, "hydrogen_bonds_accepted": 1, "angle_from_the_leaving_atom": 85}, {"atoms": "Si6–F9", "group": "F", "length_ang": 1.684, "bond_order": 0.54, "charge": -0.63, "hydrogen_bonds_accepted": 0, "angle_from_the_leaving_atom": 179}, {"atoms": "Si6–O13", "group": "OH", "length_ang": 1.653, "bond_order": 0.74, "charge": -0.91, "hydrogen_bonds_accepted": 0, "angle_from_the_leaving_atom": 85}]}, {"point": "saddle 4", "what": "Between the two ends of its descents, Si6–O5 breaks.", "unstable_mode_per_cm": "123i", "that_mode_mostly_changes": ["O5–Si6"], "free_energy_at_25_C_kJ_per_mol": {"ωB97M-V": 64.2, "PBE0-D3(BJ)": 63.7, "r²SCAN-D4": 60.2, "LC-ωPBE-D3(BJ)": 67.7, "ωB97M-V in C-PCM": 69.8}, "energy_without_thermal_terms_by_ωB97M-V_kJ_per_mol": -16.7, "centre": "Si6", "centre's_charge": 1.97, "centre's_neighbours": [{"atoms": "Si6–O5", "group": "OH(Si), which leaves", "length_ang": 2.234, "bond_order": 0.21, "charge": -0.87, "hydrogen_bonds_accepted": 0}, {"atoms": "Si6–O7", "group": "OH", "length_ang": 1.66, "bond_order": 0.69, "charge": -0.86, "hydrogen_bonds_accepted": 1, "angle_from_the_leaving_atom": 80}, {"atoms": "Si6–O8", "group": "OH", "length_ang": 1.647, "bond_order": 0.72, "charge": -0.89, "hydrogen_bonds_accepted": 1, "angle_from_the_leaving_atom": 81}, {"atoms": "Si6–F9", "group": "F", "length_ang": 1.643, "bond_order": 0.57, "charge": -0.61, "hydrogen_bonds_accepted": 0, "angle_from_the_leaving_atom": 178}, {"atoms": "Si6–O13", "group": "OH", "length_ang": 1.634, "bond_order": 0.77, "charge": -0.9, "hydrogen_bonds_accepted": 0, "angle_from_the_leaving_atom": 84}]}, {"point": "the products' complex", "molecules": "SiH₄O₄ + SiH₃O₃F + H₃O⁺ + 3 H₂O", "energy_without_thermal_terms_by_ωB97M-V_kJ_per_mol": -42.1, "centre": "Si6", "centre's_charge": 2.01, "centre's_neighbours": [{"atoms": "Si6–O5", "group": "OH(Si), which leaves", "length_ang": 3.468, "bond_order": 0, "charge": -0.91, "hydrogen_bonds_accepted": 1}, {"atoms": "Si6–O7", "group": "OH", "length_ang": 1.639, "bond_order": 0.72, "charge": -0.89, "hydrogen_bonds_accepted": 1}, {"atoms": "Si6–O8", "group": "OH", "length_ang": 1.617, "bond_order": 0.79, "charge": -0.92, "hydrogen_bonds_accepted": 0}, {"atoms": "Si6–F9", "group": "F", "length_ang": 1.603, "bond_order": 0.64, "charge": -0.58, "hydrogen_bonds_accepted": 0}, {"atoms": "Si6–O13", "group": "OH", "length_ang": 1.617, "bond_order": 0.77, "charge": -0.9, "hydrogen_bonds_accepted": 1}]}], "barrier": {"range_over_the_methods_kJ_per_mol": 15.9, "that_range_as_percent_of_ωB97M-V's_barrier": 23, "by_ωB97M-V_it_runs": "from the separate reactants to saddle 3", "its_parts_by_ωB97M-V_kJ_per_mol": {"energy_in_a_vacuum": 26.7, "the_continuum": -38.2, "zero_point_energy": 12.6, "thermal_enthalpy": -9.8, "minus_T_times_entropy": 76.9}, "the_same_rise_by_the_structures'_B3LYP-D4_kJ_per_mol": 60.7}, "rates": [{"celsius": 25, "barrier_by_ωB97M-V_kJ_per_mol": 68.2, "log10_of_the_rate_per_second_with_1_mol_per_L_of_etchant": {"ωB97M-V": 0.9, "PBE0-D3(BJ)": 1.6, "r²SCAN-D4": 2.3, "LC-ωPBE-D3(BJ)": 0.9, "ωB97M-V in C-PCM": -0.5}, "log10_of_the_dilute_rate_constant_from_the_separate_reactants_by_ωB97M-V_L_per_mol_s": 0.9}, {"celsius": 80, "barrier_by_ωB97M-V_kJ_per_mol": 81.9, "log10_of_the_rate_per_second_with_1_mol_per_L_of_etchant": {"ωB97M-V": 0.7, "PBE0-D3(BJ)": 1.5, "r²SCAN-D4": 2.1, "LC-ωPBE-D3(BJ)": 0.9, "ωB97M-V in C-PCM": -0.4}}, {"celsius": 160, "barrier_by_ωB97M-V_kJ_per_mol": 102.0, "log10_of_the_rate_per_second_with_1_mol_per_L_of_etchant": {"ωB97M-V": 0.7, "PBE0-D3(BJ)": 1.3, "r²SCAN-D4": 1.9, "LC-ωPBE-D3(BJ)": 0.9, "ωB97M-V in C-PCM": -0.3}}], "net_reaction": {"about": "That bond's reaction with the neutral reagent, between separate molecules in the continuum with no explicit water, each at 1 mol/L but for water, which is pure. Against eight measured equilibria, ωB97M-V's net reactions are 28 kJ/mol (109%) too favourable for the four in which HF replaces a borate's OH, and 6 (47%) off on average for the rest.", "smiles": "O + O[Si](O)(O)O[Si](O)(O)F >> O[Si](O)(O)F + O[Si](O)(O)O", "free_energy_at_25_C_kJ_per_mol": {"ωB97M-V": 1.9, "PBE0-D3(BJ)": 2.2, "r²SCAN-D4": 1.5, "LC-ωPBE-D3(BJ)": 3.6, "CCSD(T)": 3.9, "ωB97M-V in C-PCM": 2.9}, "energy_without_thermal_terms_by_ωB97M-V_kJ_per_mol": 19.5}, "other_saddles_or_held_points": {"about": "These are the structures' own B3LYP-D4 energies, with no thermal terms, above the reactants' complex. None is on the paths above.", "list": [{"between": ["the reactants' complex", "intermediate 2"], "is_a_saddle": true, "energy_kJ_per_mol": 75.0, "changing_bonds_ang": ["Si–O 1.90", "O–H 1.39", "O–H 1.24", "O–H 1.18", "O–H 1.08"]}, {"between": ["the products' complex", "intermediate 2"], "is_a_saddle": true, "energy_kJ_per_mol": 77.9, "changing_bonds_ang": ["O–Si 1.91", "O–H 1.21", "O–H 1.22"]}, {"between": ["the products' complex", "intermediate 1"], "is_a_saddle": true, "energy_kJ_per_mol": 94.3, "changing_bonds_ang": ["O–Si 1.97", "O–H 1.08", "O–H 1.41", "O–H 1.19", "O–H 1.23"]}]}, "starts_in_the_search": 9982, "doubts": ["Some of these results are doubtful; see the notes after them."], "series": ["Si–OSi(OH)₃, with OH or F on the centre, in which what changes is the number of F groups on the centre", "M(OH)₂F–OM(OH)₃, in which what changes is the element M", "Si(OH)₂F–OSi(OH)₃ with each etchant"], "structures_ang": {"the separate cluster": ["O -1.373 -2.008 1.056", "Si -1.193 -0.834 -0.059", "O -0.459 -1.336 -1.431", "O -2.723 -0.322 -0.278", "O -0.245 0.373 0.488", "Si 1.176 1.127 0.499", "O 1.483 1.993 -0.837", "O 2.341 0.025 0.709", "F 1.125 2.130 1.755", "H -0.593 -2.498 1.358", "H -0.848 -2.066 -1.935", "H -2.898 0.391 -0.910", "H 0.929 2.752 -1.075", "H 3.277 0.275 0.660"], "the reactants' complex": ["O 0.177 2.120 2.387", "Si -1.278 1.405 2.299", "O -2.051 1.595 3.718", "O -2.252 2.031 1.131", "O -1.125 -0.160 1.890", "Si -0.726 -1.443 1.003", "O 0.890 -1.453 0.843", "O -1.535 -1.531 -0.394", "F -1.164 -2.750 1.826", "O 1.369 -0.937 -3.018", "O 1.996 -2.857 -1.134", "O 1.855 1.084 0.499", "O 0.707 1.208 -1.831", "O -1.842 0.989 -1.369", "H 0.863 1.849 1.728", "H -1.567 1.456 4.547", "H -2.510 2.965 1.178", "H 1.312 -2.021 0.140", "H -1.712 -0.683 -0.872", "H 1.583 -1.658 -2.378", "H 0.639 -1.278 -3.558", "H 1.601 -3.732 -1.286", "H -0.294 1.175 -1.660", "H 2.949 -3.019 -1.044", "H 2.810 1.250 0.535", "H 1.724 0.125 0.692", "H 1.179 1.215 -0.931", "H 0.968 0.324 -2.311", "H -2.454 1.252 -2.074", "H -2.109 1.480 -0.555"], "saddle 1": ["O -2.281 0.126 1.075", "Si -1.540 0.774 -0.231", "O -2.599 1.144 -1.400", "O -0.723 2.107 0.285", "O -0.513 -0.383 -0.714", "Si 0.890 -0.815 -1.400", "O 0.880 -1.948 -2.571", "O 2.212 -0.641 -0.417", "F 1.140 0.474 -2.400", "O -0.548 -1.678 2.254", "O -1.308 1.386 -3.755", "O 1.132 2.072 2.296", "O 0.578 -2.644 -0.073", "O 1.693 -0.379 2.183", "H -2.894 0.659 1.604", "H -2.217 1.273 -2.311", "H -0.585 2.848 -0.325", "H 0.700 -2.858 -2.296", "H 2.852 0.038 -0.686", "H 0.729 2.342 3.136", "H -0.842 -2.169 3.037", "H 0.126 -2.415 0.774", "H -0.381 1.185 -3.535", "H -1.288 2.283 -4.123", "H 0.427 2.173 1.611", "H 1.470 0.640 2.278", "H 1.393 -3.103 0.186", "H -1.287 -1.085 1.986", "H 0.820 -0.887 2.306", "H 1.963 -0.519 1.226"], "intermediate 1": ["O -2.528 0.825 0.589", "Si -1.818 1.335 -0.800", "O -2.876 1.649 -2.001", "O -0.959 2.676 -0.388", "O -0.906 0.109 -1.288", "Si 0.601 -0.431 -1.685", "O 0.812 -1.485 -2.937", "O 1.840 -0.094 -0.596", "F 0.982 0.885 -2.657", "O -1.018 -1.150 1.723", "O 2.268 -3.419 0.139", "O 0.558 2.656 1.916", "O 0.212 -1.943 -0.558", "O 1.192 0.205 1.912", "H -3.093 1.423 1.100", "H -3.507 2.379 -1.909", "H -0.566 3.224 -1.086", "H 0.613 -2.415 -2.757", "H 2.397 0.658 -0.855", "H 0.009 2.924 2.670", "H -1.397 -1.732 2.400", "H -0.292 -1.740 0.274", "H 2.329 -4.255 -0.351", "H 3.100 -2.958 -0.051", "H -0.015 2.756 1.119", "H 0.925 1.211 1.968", "H 0.996 -2.520 -0.298", "H -1.714 -0.499 1.465", "H 0.334 -0.332 1.978", "H 1.521 0.059 0.963"], "saddle 2": ["O 1.476 -1.939 1.109", "Si 0.196 -0.970 1.499", "O 0.857 0.332 2.253", "O -0.800 -1.745 2.543", "O -0.559 -0.380 0.222", "Si -1.538 -0.867 -1.085", "O -2.577 0.490 -0.727", "O -0.282 -0.577 -2.173", "F -2.610 -1.209 -2.380", "O 0.837 2.384 0.454", "O 1.692 0.936 -1.560", "O -1.850 2.507 0.397", "O 3.324 -0.739 -0.546", "O -1.810 -2.366 -0.406", "H 1.320 -2.876 0.914", "H 1.497 0.208 2.969", "H -1.503 -2.289 2.152", "H -3.302 0.679 -1.345", "H 0.895 0.349 -1.830", "H 0.968 1.771 1.218", "H 1.331 3.194 0.658", "H -0.852 2.525 0.428", "H 2.395 0.297 -1.150", "H -0.498 -0.683 -3.112", "H -2.151 2.519 1.320", "H -2.232 1.428 -0.169", "H 4.032 -0.341 -0.017", "H 2.759 -1.236 0.093", "H -2.393 -2.947 -0.916", "H 1.379 1.547 -0.816"], "intermediate 2": ["O -2.033 1.444 2.254", "Si -0.627 1.296 1.430", "O -0.370 2.548 0.381", "O 0.633 1.342 2.493", "O -0.626 -0.011 0.518", "Si -1.686 -1.192 -0.152", "O -0.423 -2.320 -0.073", "O -2.784 -0.976 1.102", "F -2.705 -2.396 -0.858", "O 1.988 -1.532 -0.346", "O -0.241 1.601 -2.068", "O 2.031 0.291 -2.298", "O -1.837 -0.262 -1.570", "O 2.775 -0.258 1.709", "H -2.627 0.687 2.058", "H -0.153 3.440 0.693", "H 0.457 1.116 3.419", "H -0.620 -3.192 -0.449", "H -3.589 -1.509 1.037", "H 2.006 -0.868 -1.098", "H 2.291 -1.033 0.509", "H 1.015 -1.852 -0.222", "H -0.930 0.822 -1.922", "H -0.222 2.098 -1.194", "H 2.818 0.856 -2.210", "H 2.109 -0.118 -3.178", "H 0.659 1.157 -2.180", "H -2.370 -0.648 -2.281", "H 3.012 -0.845 2.445", "H 2.049 0.315 2.050"], "saddle 3": ["O -0.587 0.669 1.858", "Si 0.184 1.557 0.693", "O -0.219 3.132 0.707", "O 1.791 1.496 0.872", "O -0.277 0.818 -0.710", "Si -1.917 0.827 -1.622", "O -2.020 -0.811 -1.214", "O -2.423 1.972 -0.522", "F -3.408 0.775 -2.418", "O 1.228 -0.804 -1.677", "O 1.341 -2.418 0.417", "O -1.093 -1.751 0.959", "O -1.144 1.260 -3.024", "O 2.846 -0.771 1.946", "H -0.484 0.897 2.796", "H -1.118 3.277 0.355", "H 2.206 0.686 1.264", "H -2.813 -1.258 -1.547", "H -3.336 2.274 -0.635", "H 2.098 -0.418 -1.874", "H 1.367 -1.501 -0.971", "H 0.500 0.036 -1.191", "H 1.624 -3.346 0.410", "H -0.154 -2.108 0.768", "H -1.489 -1.440 0.056", "H -0.955 -0.898 1.474", "H 1.943 -1.930 1.040", "H -0.200 1.456 -2.945", "H 3.807 -0.854 1.830", "H 2.703 -0.826 2.906"], "intermediate 3": ["O -2.163 2.459 0.397", "Si -0.845 1.657 -0.110", "O -0.723 1.724 -1.718", "O 0.453 2.329 0.618", "O -0.907 0.037 0.340", "Si -0.540 -0.831 2.032", "O 0.769 -1.513 1.238", "O -0.398 0.711 2.630", "F -0.188 -1.586 3.494", "O 0.505 -0.464 -2.766", "O -1.583 -1.676 -1.498", "O 2.170 -0.758 -0.800", "O -2.027 -1.529 1.844", "O 2.974 1.587 -0.228", "H -3.042 2.196 0.084", "H -0.216 1.030 -2.208", "H 0.495 2.085 1.566", "H 1.289 -2.129 1.776", "H -0.171 0.772 3.570", "H 1.597 -1.049 -0.011", "H -0.246 -1.067 -2.556", "H 0.768 -0.636 -3.684", "H -2.492 -1.567 -1.824", "H -1.525 -2.597 -1.194", "H 2.533 0.190 -0.592", "H 2.125 2.009 0.041", "H -2.259 -2.165 2.537", "H 1.562 -0.676 -1.611", "H -1.203 -0.632 -0.367", "H 3.288 2.089 -0.997"], "saddle 4": ["O -2.290 2.299 0.395", "Si -0.893 1.622 -0.104", "O -0.718 1.803 -1.705", "O 0.399 2.276 0.672", "O -0.973 0.025 0.304", "Si -0.472 -1.009 2.220", "O 0.644 -1.720 1.218", "O -0.160 0.538 2.689", "F -0.084 -1.802 3.606", "O 0.484 -0.427 -2.758", "O -1.585 -1.744 -1.571", "O 2.094 -0.815 -0.773", "O -2.024 -1.516 2.141", "O 2.908 1.496 -0.128", "H -2.364 3.263 0.463", "H -0.210 1.120 -2.205", "H 0.454 1.936 1.591", "H 1.153 -2.442 1.623", "H 0.120 0.654 3.610", "H 1.508 -1.135 -0.015", "H 0.772 -0.604 -3.668", "H -0.274 -1.029 -2.567", "H -2.493 -1.695 -1.911", "H -1.462 -2.666 -1.291", "H 2.463 0.124 -0.521", "H 2.056 1.932 0.117", "H -2.582 -1.143 1.444", "H 1.502 -0.696 -1.594", "H -1.228 -0.643 -0.398", "H 3.254 1.998 -0.883"], "the products' complex": ["O -3.756 -0.237 0.674", "Si -2.294 0.407 0.371", "O -1.600 -0.485 -0.832", "O -2.439 1.925 -0.199", "O -1.390 0.346 1.738", "Si 0.819 -2.271 1.191", "O -0.172 -2.694 -0.044", "O 0.039 -1.872 2.550", "F 1.711 -3.541 1.590", "O 1.013 1.531 1.413", "O 0.169 2.742 -0.853", "O 0.192 0.678 -2.356", "O 1.746 -1.053 0.667", "O 2.362 -0.715 -1.929", "H -4.281 0.087 1.421", "H -1.193 -1.356 -0.611", "H -1.612 2.390 -0.462", "H -0.728 -3.487 0.027", "H -0.592 -1.120 2.456", "H 0.620 2.461 -0.015", "H 1.528 1.920 2.137", "H -0.562 0.898 1.746", "H 0.290 1.568 -1.851", "H 0.527 3.608 -1.100", "H 1.052 0.154 -2.238", "H -0.527 0.179 -1.845", "H 2.020 -0.987 -0.286", "H 1.444 0.674 1.195", "H 2.424 -1.519 -2.472", "H 3.191 -0.232 -2.082"]}, "notes_on_the_results": {"doubts": ["For intermediate 1: a further imaginary mode of 126i cm⁻¹ remained, though it was pushed along that mode and relaxed again."]}, "run_times": ["search by a learned potential (OrbMol-v2) plus a model of solvation (30 atoms): 816 s on 32 vCPUs (AMD EPYC).", "convergence of saddles, with the descents to their ends, by B3LYP-D4 in C-PCM water, in PySCF, 8 runs (30 atoms): 471 to 1,572 s each on 16 vCPUs (AMD EPYC).", "relaxation of the lowest candidates by B3LYP-D4 in C-PCM water, in PySCF, 6 runs (30 atoms): 415 to 647 s each on 16 vCPUs (AMD EPYC, Intel Xeon).", "vibrations by B3LYP-D4 in C-PCM water, in PySCF, 9 runs (30 atoms): 612 to 981 s each on 32 vCPUs (AMD EPYC, Intel Xeon).", "def2-TZVPD single points in PySCF, in four functionals in SMD water, and in ωB97M-V also in C-PCM and a vacuum, 14 runs (30 atoms): 565 to 921 s each on 8 vCPUs (AMD EPYC, Intel Xeon).", "search by a learned potential (OrbMol-v2) plus a model of solvation, 2 runs (14 to 16 atoms): 110 to 562 s each on 16 vCPUs (AMD EPYC, Intel Xeon).", "relaxation of the lowest candidates by B3LYP-D4 in C-PCM water, in PySCF (14 atoms): 283 s on 8 vCPUs (AMD EPYC).", "vibrations by B3LYP-D4 in C-PCM water, in PySCF (14 atoms): 184 s on 16 vCPUs (AMD EPYC).", "relaxation of the lowest candidates by B3LYP-D4 in C-PCM water, in PySCF, 4 runs (3 to 16 atoms): 17 to 140 s each on 4 vCPUs (AMD EPYC).", "vibrations by B3LYP-D4 in C-PCM water, in PySCF, 4 runs (3 to 16 atoms): 7 to 362 s each on 4 vCPUs (AMD EPYC).", "search by a learned potential (OrbMol-v2) plus a model of solvation, 3 runs (3 to 9 atoms): 10 to 208 s each on 4 vCPUs (AMD EPYC).", "def2-TZVPD single points in PySCF, in four functionals in SMD water, and in ωB97M-V also in C-PCM and a vacuum, 5 runs (3 to 16 atoms): 18 to 247 s each on 4 vCPUs (AMD EPYC, Intel Xeon)."]}